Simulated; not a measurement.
{"formula": "Y3ScMg12", "space_group": "P4/mmm", "property": "Bader charges", "method": {"name": "r²SCAN, with Bader's analysis of the density", "program": "our DFT code", "known_error": "In our tests on over 100 crystals, our DFT code's and VASP's mean charges of an element differed by 0.01 e in the median, and by about 0.3 e at most, in perchlorates, where our DFT code's match a calculation with all the electrons."}, "notes": ["Sites are numbered by element in the order of the structure's list, and are given only where an element's atoms differ by 0.05 e or more.", "A Bader charge is not an oxidation state: in a salt it's usually smaller, and in an alloy it also counts how the atoms share the space.", "Our own script averages the atoms' charges, and gives any maximum of the density on a bond between two like atoms of a non-metal or metalloid to those atoms.", "Electrons between the atoms, as in an electride, count as an atom's unless the density has a maximum there."], "values": {"mean_charges_e": {"Y": 1.01, "Sc": 0.86, "Mg": -0.32}, "charges_of_unlike_sites_e": {"Mg1": -0.28, "Mg2": -0.52, "Mg3": -0.25, "Mg4": -0.34, "Mg5": -0.31}, "mean_basin_volumes_Å3": {"Y": 23.0, "Sc": 18.9, "Mg": 25.6}}, "structure": {"cell": {"a": 4.739, "c": 17.623}, "sites": [["Y", "1a", 0, 0, 0], ["Y", "2g", 0, 0, 0.2583], ["Sc", "1b", 0, 0, 0.5], ["Mg", "1c", 0.5, 0.5, 0], ["Mg", "1d", 0.5, 0.5, 0.5], ["Mg", "2h", 0.5, 0.5, 0.2591], ["Mg", "4i", 0, 0.5, 0.1293], ["Mg", "4i", 0, 0.5, 0.3844]], "relaxed_in": "r²SCAN", "starting_structure": "a calculated one from the Alexandria database"}, "ground_state": {"method": "r²SCAN", "program": "our DFT code", "energy_above_hull_meV_per_atom": 25, "magnetic_order": "none"}, "run_times": {"this_property": ["Our DFT code, r²SCAN single point with Bader charges (16 atoms, 588 k-points): 18 s on 16 vCPUs (AMD EPYC)."]}}